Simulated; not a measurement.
{"formula": "Li2NiP2", "space_group": "P4/mbm", "property": "Bader charges", "method": {"name": "r²SCAN, with Bader's analysis of the density", "program": "our DFT code", "known_error": "In our tests on over 100 crystals, our DFT code's and VASP's mean charges of an element differed by 0.01 e in the median, and by about 0.3 e at most, in perchlorates, where our DFT code's match a calculation with all the electrons."}, "notes": ["A Bader charge is not an oxidation state: in a salt it's usually smaller, and in an alloy it also counts how the atoms share the space.", "Our own script averages the atoms' charges, and gives any maximum of the density on a bond between two like atoms of a non-metal or metalloid to those atoms.", "Electrons between the atoms, as in an electride, count as an atom's unless the density has a maximum there."], "structure": {"cell": {"a": 5.691, "c": 4.136}, "sites": [["Li", "4g", 0.1725, 0.6725, 0], ["Ni", "2b", 0, 0, 0.5], ["P", "4h", 0.3615, 0.8615, 0.5]], "relaxed_in": "r²SCAN", "starting_structure": "a calculated one from the Alexandria database"}, "values": {"mean_charges_e": {"Li": 0.87, "Ni": -0.05, "P": -0.85}, "mean_basin_volumes_Å3": {"Li": 3.5, "Ni": 15.5, "P": 22.3}}, "ground_state": {"method": "r²SCAN", "program": "our DFT code", "energy_above_hull_meV_per_atom": 10, "magnetic_order": "none"}, "notes_on_the_results": {"notes": ["The remaining notes are on the crystal's structure and ground state.", "The crystal lies 10 meV per atom above another structure of this formula, one from our own calculations in space group P2_1/c."]}, "run_times": {"this_property": ["Our DFT code, r²SCAN single point with Bader charges (10 atoms, 648 k-points): 18 s on 4 vCPUs (Intel Xeon)."]}}